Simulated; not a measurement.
{"compound": "Zn4(C6H10NO2)4(Me)4", "formula": "C28H52N4O8Zn4", "g_per_mol": 834.3, "ligands_with_charges_guessed_from_their_bond_lengths": {"C6H10NO2": "O=C([O-])N1CCCCC1, bound by 2 O to 3 metal atoms", "Me": "[CH3-], bound by 1 C"}, "crystal": "The start is a measured structure (at 213 K, Tang et al., 2005, doi:10.1021/ic048830r; COD 4308383). As it's used here, it's in P4_2/n and is made of molecules, with 2 C28H52N4O8Zn4 in a primitive cell.", "method": "Plane-wave PAW DFT in VASP 6.6.1, at 520 eV, without spin–orbit coupling. rev-vdW-DF2 relaxed the crystal, with its cell and in its starting symmetry unless a mode at Γ proved clearly unstable, and the free molecule. r²SCAN-D4, r²SCAN+rVV10 and, in all but the dearest crystals, PBE0-D4 are single points on those structures. The compound is taken to stay this crystal and to evaporate whole: melting, other crystal forms, the loss of a ligand and decomposition weren't calculated, so a value doesn't show that it can be sublimed. Each molecule is in a cube that keeps it over 9 Å from its images, with a dipole correction. The crystal's k-mesh is 2×1×1 for its energies, in a primitive cell of 8.6×14.4×14.4 Å, and repeats over at least 10.5 Å for its relaxation. PBE0's exact exchange is cut off at 7 Å in both phases. No other size of molecule was tried in the vapour. Its vibrations weren't calculated, so it has no vapour pressure, and the crystal's stability is untested.", "known_errors": ["In a check against measurements, rev-vdW-DF2 met our marks for enthalpies and temperatures, but missed our mark for changes between like compounds. They're mostly halides, carbonyls, cyclopentadienyls and β-diketonates, with no amide or alkoxide. Some vibrations, single points and gases' shapes were redone after its first scores.", "On 69 measured crystals the enthalpy's mean error was 13% in rev-vdW-DF2, 13% in r²SCAN-D4, 19% in r²SCAN+rVV10 and 11% in PBE0-D4, with biases of +8%, +3%, +17% and +3%. Part of that is the measurements', as two of one compound differ by 13% on average, in the 39 that have several. In rev-vdW-DF2 the change between 92 like pairs was off by 14 kJ/mol (81% of its mean size), with the right sign in 40 of the 53 changes of 10 kJ/mol or more.", "On 29, the kelvins at which a measured pressure is reached were off by 8%, 12%, 8% and 12%, in that order of methods, and the pressures by a mean 1.0, 1.6, 1.0 and 1.7 powers of ten. For the 16 metal-organics, hypothetical packings included, log10 of the calculated pressure over the measured one averaged +1.2, +1.9, +0.1 and +2.4, and 9 M(acac)3's entropies of sublimation were 12 to 20% too high, which r²SCAN+rVV10's high enthalpies offset.", "Hypothetical packings were off by 24% in 25 enthalpies and 15% in 6 temperatures, in rev-vdW-DF2. The worst temperature, ZrBr4's, was off by -44%.", "A second DFT program, our DFT code, repeated 44 early crystals' static energies on the same structures. It differed by a mean 1.5% in r²SCAN+rVV10, but was always lower in rev-vdW-DF2: by 4 to 7% for compounds with carbon, and by up to 18% for halides.", "In small crystals, 680 eV (six tested) or finer grids (five) moved the static energies by 0.6% at most. Another 3 Å on the least vacuum and the mesh's least repeat (eleven) moved them by up to 0.3%, or 2% in SbI3. A larger cell for the vibrations moved six crystals' entropies by up to 1.6%, and their lowest optical modes by up to 7%, but in 39 whose first cell had forces of over 0.04 eV/Å it moved the entropy by up to 6%, and in 17 of those a low mode by 10 to 58%. ", "For a random 30 early molecules of over 35 atoms, a longer search of the gas's shapes, from another seed, gained at most 0.6 kJ/mol (0.3% of the static energy). "], "spin": {"net_unpaired_electrons": "0", "about": "No other spin of the crystal's own molecule was calculated. The monomer's spin was chosen separately."}, "sublimation": [{"change": "Zn4(C6H10NO2)4(Me)4, crystal → Zn4(C6H10NO2)4(Me)4, gas", "static_energy_kJ_per_mol": {"rev-vdW-DF2": 199.6, "r²SCAN-D4": 179.4, "r²SCAN+rVV10": 205.7, "PBE0-D4": 176.5, "range": "29.2 kJ/mol, 15% of their mean size"}, "enthalpy_at_298_K_kJ_per_mol_guessed_as_2RT_less": {"rev-vdW-DF2": 194.7, "r²SCAN-D4": 174.4, "r²SCAN+rVV10": 200.8, "PBE0-D4": 171.5, "range": "29.3 kJ/mol, 16% of their mean size"}}, {"change": "1/4 Zn4(C6H10NO2)4(Me)4, crystal → ZnC7H13NO2 (the monomer), gas", "static_energy_kJ_per_mol": {"rev-vdW-DF2": 131.7, "r²SCAN-D4": 143.4, "r²SCAN+rVV10": 153.2, "PBE0-D4": 138.0, "range": "21.5 kJ/mol, 15% of their mean size"}, "enthalpy_at_298_K_kJ_per_mol_guessed_as_2RT_less": {"rev-vdW-DF2": 126.7, "r²SCAN-D4": 138.4, "r²SCAN+rVV10": 148.3, "PBE0-D4": 133.0, "range": "21.6 kJ/mol, 16% of their mean size"}}], "parts_of_the_first_static_energy_kJ_per_mol": {"parting_the_rigid_molecules_in_rev-vdW-DF2": 223.9, "their_relaxing_in_the_gas_in_rev-vdW-DF2": -24.2, "the_D4_term_of_r²SCAN-D4": 118.9, "the_D4_term_of_PBE0-D4": 183.0}, "in_rev-vdW-DF2": {"mean_bonds_Å": {"measured": {"Zn–O": 2.035, "Zn–C": 1.951}, "relaxed_crystal": {"Zn–O": 2.058, "Zn–C": 1.959}, "gas": {"Zn–O": 2.073, "Zn–C": 1.956}}, "crystal": {"density_g_per_cm3": 1.554, "short_contacts_between_molecules_Å": {"H···H": 2.17, "C···H": 2.89, "C···C": 3.56, "Zn···C": 3.94}, "space_group": "P4_2/n", "hall_symbol": "P 4n -1n", "cell_Å_and_degrees": [14.374, 14.374, 8.628, 90.0, 90.0, 90.0], "fractional_sites": "Zn 0.3603 0.4540 0.1114; O 0.3888 0.5611 0.2488; O 0.3853 0.5113 0.8921; N 0.3059 0.4619 0.6776; C 0.3791 0.4535 0.7747; C 0.2928 0.3999 0.5445; C 0.2314 0.5299 0.7015; C 0.1997 0.3486 0.5574; C 0.1372 0.4808 0.7166; C 0.1195 0.4177 0.5768; C 0.2462 0.3798 0.1236; H 0.3519 0.3518 0.5401; H 0.2937 0.4430 0.4382; H 0.2479 0.5712 0.8046; H 0.2296 0.5773 0.6004; H 0.1900 0.3054 0.4533; H 0.2018 0.3008 0.6579; H 0.1366 0.4392 0.8245; H 0.0823 0.5340 0.7274; H 0.1139 0.4612 0.4711; H 0.0529 0.3804 0.5890; H 0.1886 0.4216 0.1708; H 0.2551 0.3188 0.1994; H 0.2254 0.3544 0.0080"}, "gas": {"Zn4(C6H10NO2)4(Me)4": {"search": "The learned potential OrbMol-v2 relaxed 32 shaken starts, with any groups turned, and no other isomer tried. DFT relaxed the shape that it has in the crystal's start, and the potential's lowest. The second ended lower, by 11.0 kJ/mol.", "ligand_atoms_at_bonding_distance": "Zn has 1 C and 3 O (×4)", "dipole_D": 2.2, "structure_Å": "Zn 0.875 1.261 -1.657; Zn 1.428 -2.090 -0.646; Zn -2.059 0.524 0.222; Zn 0.527 -0.539 2.398; O 2.571 0.958 -0.688; O -0.094 -2.924 0.333; O -2.059 -0.363 -1.562; O 0.356 1.458 2.284; O 0.181 -0.711 -1.727; O -0.280 1.612 0.108; O 1.932 -0.661 0.777; O -1.101 -1.093 1.230; N -1.249 -1.682 -3.225; N 0.326 3.490 1.267; N 3.744 0.663 1.231; N -2.290 -3.020 0.892; C -1.043 -0.894 -2.136; C 0.132 2.144 1.228; C 2.716 0.320 0.415; C -1.125 -2.331 0.804; C -2.568 -1.778 -3.853; C -0.144 -2.145 -4.068; C 0.607 4.175 2.530; C -0.129 4.372 0.190; C 3.986 0.027 2.525; C 4.566 1.844 0.971; C -3.535 -2.434 1.387; C -2.443 -4.341 0.282; C -2.593 -0.964 -5.150; C -0.108 -1.349 -5.376; C -0.646 4.907 3.020; C -1.396 5.119 0.619; C 3.738 1.029 3.658; C 4.332 2.894 2.061; C -4.548 -2.305 0.245; C -3.422 -4.261 -0.893; C -1.464 -1.404 -6.088; C -1.174 5.860 1.941; C 4.572 2.299 3.453; C -4.759 -3.655 -0.451; C 0.449 2.360 -3.217; C 2.834 -2.955 -1.693; C -3.518 1.443 1.149; C 0.920 -1.608 3.989; H -3.319 -1.427 -3.136; H -2.763 -2.845 -4.075; H 0.792 -2.051 -3.509; H -0.311 -3.218 -4.282; H 0.954 3.431 3.256; H 1.421 4.902 2.350; H -0.298 3.774 -0.712; H 0.683 5.093 -0.022; H 3.344 -0.856 2.614; H 5.041 -0.309 2.546; H 4.318 2.223 -0.026; H 5.627 1.529 0.972; H -3.312 -1.466 1.850; H -3.937 -3.105 2.170; H -1.453 -4.691 -0.030; H -2.833 -5.032 1.053; H -3.576 -1.080 -5.636; H -2.477 0.105 -4.895; H 0.151 -0.301 -5.142; H 0.691 -1.747 -6.023; H -0.411 5.456 3.947; H -1.416 4.155 3.269; H -2.214 4.385 0.732; H -1.693 5.820 -0.179; H 3.979 0.553 4.623; H 2.664 1.282 3.675; H 3.291 3.252 1.979; H 4.993 3.758 1.884; H -5.499 -1.917 0.644; H -4.169 -1.564 -0.481; H -2.967 -3.636 -1.681; H -3.570 -5.269 -1.316; H -1.656 -2.441 -6.424; H -1.450 -0.776 -6.994; H -0.438 6.671 1.784; H -2.107 6.340 2.275; H 5.645 2.052 3.560; H 4.340 3.041 4.235; H -5.257 -4.352 0.250; H -5.434 -3.540 -1.314; H 0.940 1.970 -4.122; H 0.771 3.404 -3.090; H -0.640 2.360 -3.394; H 2.448 -3.817 -2.259; H 3.272 -2.241 -2.408; H 3.643 -3.318 -1.041; H -3.825 2.348 0.602; H -4.409 0.807 1.260; H -3.194 1.748 2.158; H -0.010 -1.937 4.477; H 1.506 -1.044 4.731; H 1.491 -2.509 3.714"}, "ZnC7H13NO2 (the monomer)": {"search": "The learned potential OrbMol-v2 relaxed 32 shaken starts, with its groups turned and its ligands swung about the metal. DFT relaxed the shape that it has in the crystal's start, and the potential's lowest. They ended within 0.3 kJ/mol.", "net_unpaired_electrons": 0, "ligand_atoms_at_bonding_distance": "Zn has 1 C and 2 O", "dipole_D": 2.61, "structure_Å": "Zn 0.799 1.587 1.439; O -0.350 -0.082 1.223; O 1.030 0.660 -0.361; N -0.212 -1.240 -0.765; C 0.158 -0.217 0.036; C 1.317 3.051 2.576; C 0.336 -1.408 -2.109; C -1.198 -2.233 -0.347; C -0.792 -1.453 -3.142; C -2.353 -2.292 -1.350; C -1.830 -2.517 -2.772; H 2.180 2.761 3.191; H 0.490 3.330 3.244; H 1.598 3.926 1.973; H 1.033 -0.583 -2.296; H 0.906 -2.358 -2.140; H -1.541 -1.967 0.660; H -0.701 -3.222 -0.295; H -0.364 -1.651 -4.138; H -1.275 -0.460 -3.185; H -2.912 -1.341 -1.304; H -3.048 -3.095 -1.056; H -1.361 -3.518 -2.833; H -2.662 -2.513 -3.495"}}}, "run_times": ["r²SCAN single point on a molecule, to choose its spin, in VASP (96 atoms): 88 s on 32 vCPUs (AMD EPYC).", "rev-vdW-DF2 relaxation of a crystal and its cell in VASP (192 atoms): 1,891 s on 16 vCPUs (Intel Xeon).", "single points on a crystal, up to r²SCAN+rVV10, in VASP (192 atoms): 739 s on 16 vCPUs (AMD EPYC).", "single points on a crystal, up to PBE0, in VASP (192 atoms): 4,728 s on 16 vCPUs (AMD EPYC).", "rev-vdW-DF2 single point on a molecule in its crystal's shape, in VASP (96 atoms): 215 s on 32 vCPUs (AMD EPYC).", "a search of a molecule's shapes, with the learned potential OrbMol-v2, 4 runs (24 to 96 atoms): 39 to 306 s each on 8 vCPUs (AMD EPYC, Intel Xeon).", "rev-vdW-DF2 relaxation of a molecule in VASP, 2 runs (96 atoms): 2,819 to 3,449 s each on 32 vCPUs (AMD EPYC).", "single points on a molecule, up to r²SCAN+rVV10, in VASP (96 atoms): 1,692 s on 32 vCPUs (AMD EPYC).", "single points on a molecule, up to PBE0, in VASP (96 atoms): 3,422 s on 32 vCPUs (AMD EPYC).", "r²SCAN single point on a molecule, to choose its spin, in VASP (24 atoms): 51 s on 16 vCPUs (AMD EPYC).", "rev-vdW-DF2 relaxation of a molecule in VASP, 2 runs (24 atoms): 664 to 1,538 s each on 16 vCPUs (AMD EPYC, Intel Xeon).", "single points on a molecule, up to r²SCAN+rVV10, in VASP (24 atoms): 272 s on 16 vCPUs (AMD EPYC).", "single points on a molecule, up to PBE0, in VASP (24 atoms): 181 s on 16 vCPUs (AMD EPYC)."]}